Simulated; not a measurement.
{"material": "amorphous TiO₂ on Si", "family": "amorphous insulators on silicon, germanium and other cubic channels", "design": {"channel": "Si", "host": "Ti", "guest": null, "share": 0.4, "nitrogen": 0}, "what": "one periodic stack of amorphous TiO₂ and Si(001), with two interfaces", "formula": "Ti38O92Si88", "method": "A stack is periodic, with two abrupt interfaces on Si(001), and has no native oxide, interlayer, hydrogen or fixed charge. The insulator has just enough extra anions to take the electrons of the faces' cut bonds. The insulator was melted and quenched between the faces by the learned potential PET-MAD, with every mass set to 25 u, under restraints that keep the channel whole, its back bonds free of anions, the anions apart and the film unpolarised. Then r²SCAN relaxed it for up to about eight steps at one k-point, with the channel's inner planes held, and lined up the two sides by the potentials at their atoms. The insulator's edges are medians over 6 cells of the glass alone, which PET-MAD quenched and r²SCAN relaxed. They are from PBE0 with 1/ε∞ of exact exchange, in one snapshot of PET-MAD's zero-point and 300 K vibrations. The channel's edges are HSE06's at r²SCAN's lattice, with the valence edge raised as spin–orbit coupling raises r²SCAN's. The code is our DFT code, but for the channel's lattice and spin–orbit shift and the glass's ε∞, which are VASP's.", "check_against_measurements": {"summary": "This method failed its check, against internal photoemission from one group on 12 channels and photoemission from seven groups on silicon. Between channels, a change in the insulator's conduction edge over the channel's valence edge was 0.68 eV off (root mean square), where 0.5 was allowed and predicting no change gives 0.70. A change of insulator was 0.69 eV off for electrons, against 0.64, and 0.87 for holes, against 0.92. Without silica, both were about twice as far off as predicting no change. Against internal photoemission, the conduction edges of insulators other than silica lay 0.5 eV too low on silicon, on average, and 0.5 eV too high on germanium. Barriers for holes were 0.7 eV too high on average, and Al₂O₃'s and HfO₂'s on silicon 0.9 to 2.3 eV too high. Nine of the alloy channels weren't compared, SiGe among them. The channel's gap, which the barrier for electrons subtracts, is unchecked, as are the density, the permittivity and the bonds.", "properties": {}}, "caveats": ["The potential feels no long-range field, and it sets where the ions near the interface end up, and so the interface's dipole. Melting eight pairs again in r²SCAN moved their mean barriers by up to 0.7 eV, and the standard errors leave that out.", "A stack has a gap if r²SCAN gives it over 0.3 eV at its one k-point. The others are averaged in, and the mean is unsound if they are the majority.", "By our own rule, a cell is partly crystallised if its cations' strongest Bragg peak is over half a perfect crystal's. Glassy ones have 0.15 to 0.4 of it, and some lie between.", "The hybrid's gaps of these glasses can miss those of real films by about 2 eV either way. Silica's is 9.9 eV against a measured 8.9 (Afanas'ev and Stesmans, 2000)."], "against_photoemission": "In this design's mean, the barrier for holes is 1.27 eV above one group's measured value.", "this_stack": {"electron_barrier_ev": null, "hole_barrier_ev": null, "r2scan_gap_at_one_k_point_ev": 0.231}, "mean_of_all_stacks": {"electron_barrier_ev": null, "hole_barrier_ev": null, "percent_with_a_gap": 20.0}, "partly_crystallised": false, "strongest_bragg_peak_of_the_cations": 0.207, "mean_atom_of_the_channel_faces": {"bonds_to_insulator_anions": 2.062, "bonds_to_insulator_cations": 0.0, "bonds_along_the_face": 0.0, "share_with_under_four_bonds": 0.0}, "largest_force_left_ev_angstrom": 0.105, "quench_ps": 14.4, "structure_from_learned_potential": {"lattice_angstrom": [[10.88, 0.0, 0.0], [0.0, 10.88, 0.0], [0.0, 0.0, 29.688]], "sites_fractional": [["Si", 0.9709, 0.9807, 0.4574], ["Si", 0.2762, 0.2698, 0.4592], ["Si", 0.0174, 0.5191, 0.4524], ["Si", 0.2083, 0.7377, 0.4623], ["Si", 0.5268, 0.018, 0.457], ["Si", 0.7276, 0.2334, 0.456], ["Si", 0.4736, 0.4869, 0.4646], ["Si", 0.7708, 0.7683, 0.4572], ["Si", 0.131, 0.373, 0.4124], ["Si", 0.3778, 0.1246, 0.4134], ["Si", 0.1176, 0.8785, 0.4122], ["Si", 0.3687, 0.6327, 0.4187], ["Si", 0.6194, 0.384, 0.4152], ["Si", 0.8725, 0.1273, 0.4116], ["Si", 0.6271, 0.8729, 0.4115], ["Si", 0.875, 0.6283, 0.4097], ["Si", 0.0021, 0.2504, 0.3672], ["Si", 0.25, 0.0009, 0.3679], ["Si", 0.0004, 0.752, 0.3649], ["Si", 0.2531, 0.5039, 0.3679], ["Si", 0.5012, 0.2526, 0.3673], ["Si", 0.75, 0.0002, 0.3657], ["Si", 0.4968, 0.7479, 0.3686], ["Si", 0.7475, 0.5002, 0.3672], ["Si", 0.125, 0.125, 0.3207], ["Si", 0.375, 0.375, 0.3207], ["Si", 0.125, 0.625, 0.3207], ["Si", 0.375, 0.875, 0.3207], ["Si", 0.625, 0.125, 0.3207], ["Si", 0.875, 0.375, 0.3207], ["Si", 0.625, 0.625, 0.3207], ["Si", 0.875, 0.875, 0.3207], ["Si", 0.0, 0.0, 0.2748], ["Si", 0.25, 0.25, 0.2748], ["Si", 0.0, 0.5, 0.2748], ["Si", 0.25, 0.75, 0.2748], ["Si", 0.5, 0.0, 0.2748], ["Si", 0.75, 0.25, 0.2748], ["Si", 0.5, 0.5, 0.2748], ["Si", 0.75, 0.75, 0.2748], ["Si", 0.125, 0.375, 0.229], ["Si", 0.375, 0.125, 0.229], ["Si", 0.125, 0.875, 0.229], ["Si", 0.375, 0.625, 0.229], ["Si", 0.625, 0.375, 0.229], ["Si", 0.875, 0.125, 0.229], ["Si", 0.625, 0.875, 0.229], ["Si", 0.875, 0.625, 0.229], ["Si", 0.0, 0.25, 0.1832], ["Si", 0.25, 0.0, 0.1832], ["Si", 0.0, 0.75, 0.1832], ["Si", 0.25, 0.5, 0.1832], ["Si", 0.5, 0.25, 0.1832], ["Si", 0.75, 0.0, 0.1832], ["Si", 0.5, 0.75, 0.1832], ["Si", 0.75, 0.5, 0.1832], ["Si", 0.125, 0.125, 0.1374], ["Si", 0.375, 0.375, 0.1374], ["Si", 0.125, 0.625, 0.1374], ["Si", 0.375, 0.875, 0.1374], ["Si", 0.625, 0.125, 0.1374], ["Si", 0.875, 0.375, 0.1374], ["Si", 0.625, 0.625, 0.1374], ["Si", 0.875, 0.875, 0.1374], ["Si", 0.0012, 0.997, 0.091], ["Si", 0.249, 0.2501, 0.0905], ["Si", 0.0012, 0.4954, 0.0868], ["Si", 0.2477, 0.7495, 0.0922], ["Si", 0.5078, 0.9917, 0.0916], ["Si", 0.7548, 0.2512, 0.09], ["Si", 0.5028, 0.4951, 0.0916], ["Si", 0.7443, 0.7523, 0.09], ["Si", 0.1224, 0.3579, 0.0378], ["Si", 0.3838, 0.121, 0.0504], ["Si", 0.1196, 0.8644, 0.0445], ["Si", 0.3717, 0.6203, 0.0493], ["Si", 0.6275, 0.373, 0.0433], ["Si", 0.8764, 0.12, 0.0443], ["Si", 0.6238, 0.8745, 0.0384], ["Si", 0.8666, 0.6266, 0.0443], ["Si", 0.0258, 0.1893, 0.9905], ["Si", 0.2473, 0.0061, 0.0077], ["Si", 0.9558, 0.7787, 0.998], ["Si", 0.2463, 0.5043, 0.0006], ["Si", 0.5297, 0.2142, 0.0025], ["Si", 0.7543, 0.0089, 0.9934], ["Si", 0.5, 0.7235, 0.9982], ["Si", 0.7199, 0.5267, 0.9969], ["O", 0.117, 0.6205, 0.4701], ["O", 0.8982, 0.6151, 0.7833], ["O", 0.3758, 0.3751, 0.475], ["Ti", 0.8618, 0.1428, 0.8107], ["O", 0.1702, 0.4806, 0.6444], ["O", 0.026, 0.3054, 0.659], ["O", 0.5176, 0.3642, 0.6903], ["O", 0.561, 0.4062, 0.7782], ["Ti", 0.8425, 0.5568, 0.7194], ["O", 0.7076, 0.6963, 0.8392], ["O", 0.7198, 0.06, 0.8331], ["O", 0.6501, 0.5863, 0.6204], ["Ti", 0.2626, 0.8769, 0.9109], ["O", 0.9731, 0.0492, 0.848], ["Ti", 0.2422, 0.9455, 0.726], ["O", 0.0261, 0.0383, 0.503], ["O", 0.7568, 0.512, 0.556], ["O", 0.9587, 0.7131, 0.9482], ["O", 0.7675, 0.3054, 0.601], ["O", 0.9787, 0.1521, 0.9399], ["O", 0.4422, 0.0901, 0.8041], ["O", 0.3597, 0.8536, 0.7572], ["O", 0.8793, 0.045, 0.5967], ["O", 0.0362, 0.5342, 0.7262], ["O", 0.4688, 0.2585, 0.9551], ["Ti", 0.3678, 0.9541, 0.8218], ["O", 0.3713, 0.7927, 0.8618], ["Ti", 0.1846, 0.8313, 0.5719], ["O", 0.7404, 0.6934, 0.7221], ["O", 0.193, 0.9968, 0.7949], ["O", 0.0946, 0.8605, 0.7346], ["Ti", 0.0365, 0.9133, 0.7882], ["O", 0.3834, 0.1695, 0.6511], ["O", 0.772, 0.0262, 0.9351], ["O", 0.7142, 0.7069, 0.5022], ["O", 0.9042, 0.2909, 0.8303], ["O", 0.9509, 0.4557, 0.5916], ["Ti", 0.7934, 0.4851, 0.624], ["Ti", 0.9648, 0.1754, 0.6956], ["O", 0.0337, 0.8019, 0.5967], ["Ti", 0.2037, 0.3807, 0.8649], ["O", 0.7731, 0.2769, 0.505], ["O", 0.3613, 0.9676, 0.5849], ["Ti", 0.6506, 0.3286, 0.7367], ["O", 0.2713, 0.2616, 0.8977], ["O", 0.2668, 0.9422, 0.6671], ["O", 0.6207, 0.0552, 0.5959], ["Ti", 0.5402, 0.5218, 0.6641], ["O", 0.3122, 0.9423, 0.9639], ["Ti", 0.5168, 0.4601, 0.8353], ["O", 0.1561, 0.1162, 0.992], ["O", 0.5035, 0.3124, 0.8612], ["Ti", 0.3665, 0.6063, 0.911], ["O", 0.4296, 0.4935, 0.6197], ["Ti", 0.4312, 0.2031, 0.8996], ["O", 0.2441, 0.6224, 0.764], ["O", 0.5363, 0.0694, 0.8981], ["Ti", 0.0938, 0.364, 0.5978], ["Ti", 0.0816, 0.6105, 0.7826], ["O", 0.609, 0.8271, 0.9014], ["O", 0.8813, 0.9048, 0.9871], ["Ti", 0.7276, 0.5679, 0.89], ["O", 0.8047, 0.1656, 0.6769], ["Ti", 0.1087, 0.1397, 0.5427], ["O", 0.9447, 0.4586, 0.4941], ["Ti", 0.3963, 0.2443, 0.7041], ["O", 0.1254, 0.5826, 0.9841], ["Ti", 0.273, 0.0675, 0.6231], ["O", 0.0544, 0.2798, 0.7387], ["O", 0.2204, 0.198, 0.5023], ["Ti", 0.3955, 0.681, 0.7549], ["Ti", 0.9561, 0.0022, 0.9075], ["O", 0.4632, 0.6291, 0.702], ["Ti", 0.1493, 0.1704, 0.7742], ["O", 0.0931, 0.4462, 0.9048], ["O", 0.2776, 0.3646, 0.7158], ["O", 0.7358, 0.1896, 0.7675], ["O", 0.8651, 0.8645, 0.781], ["O", 0.8709, 0.8743, 0.4714], ["Ti", 0.523, 0.9408, 0.5669], ["O", 0.1982, 0.2702, 0.8151], ["O", 0.54, 0.5833, 0.8863], ["Ti", 0.2791, 0.5458, 0.6037], ["O", 0.0988, 0.9181, 0.914], ["O", 0.0027, 0.2655, 0.5515], ["Ti", 0.7803, 0.8527, 0.7251], ["O", 0.4985, 0.9649, 0.5068], ["O", 0.8882, 0.5781, 0.6608], ["O", 0.9786, 0.0852, 0.7631], ["O", 0.6255, 0.1275, 0.4651], ["O", 0.5352, 0.1818, 0.7352], ["Ti", 0.8666, 0.7483, 0.8359], ["Ti", 0.6309, 0.6316, 0.5481], ["O", 0.8555, 0.8669, 0.877], ["O", 0.4197, 0.7291, 0.9508], ["O", 0.0666, 0.4803, 0.818], ["O", 0.2026, 0.4534, 0.5619], ["O", 0.1933, 0.2116, 0.5965], ["Ti", 0.542, 0.7591, 0.8502], ["O", 0.2733, 0.7121, 0.5983], ["Ti", 0.6693, 0.9785, 0.8889], ["O", 0.6508, 0.9537, 0.7363], ["Ti", 0.7549, 0.1452, 0.6168], ["O", 0.5669, 0.781, 0.5701], ["O", 0.5199, 0.5471, 0.5124], ["O", 0.8947, 0.5932, 0.8715], ["Ti", 0.6042, 0.0653, 0.7794], ["O", 0.208, 0.688, 0.907], ["O", 0.5481, 0.8984, 0.8169], ["O", 0.3374, 0.4898, 0.8577], ["O", 0.2647, 0.1233, 0.7301], ["Ti", 0.0707, 0.6028, 0.9263], ["O", 0.7597, 0.4942, 0.9448], ["O", 0.7124, 0.4515, 0.848], ["Ti", 0.1236, 0.4066, 0.7], ["O", 0.3065, 0.0097, 0.8754], ["O", 0.8083, 0.4168, 0.7608], ["Ti", 0.8785, 0.4553, 0.8173], ["O", 0.0484, 0.0556, 0.6689], ["O", 0.4883, 0.6324, 0.8019], ["Ti", 0.9725, 0.9381, 0.6286], ["O", 0.8647, 0.8852, 0.6729], ["O", 0.6111, 0.627, 0.9866], ["O", 0.1332, 0.9993, 0.5853], ["O", 0.2156, 0.803, 0.5118], ["O", 0.6346, 0.1132, 0.9931], ["O", 0.7169, 0.4491, 0.6868], ["O", 0.0542, 0.7643, 0.8191], ["Ti", 0.8643, 0.3837, 0.5392], ["O", 0.3316, 0.4945, 0.9538]]}, "structure_after_r2scan": {"lattice_angstrom": [[10.88, 0.0, 0.0], [0.0, 10.88, 0.0], [0.0, 0.0, 29.688]], "sites_fractional": [["Si", 0.9727, 0.9787, 0.4575], ["Si", 0.2769, 0.272, 0.4587], ["Si", 0.0191, 0.5226, 0.4507], ["Si", 0.2096, 0.7376, 0.4591], ["Si", 0.5295, 0.0199, 0.4559], ["Si", 0.7264, 0.2343, 0.4563], ["Si", 0.4739, 0.4862, 0.4642], ["Si", 0.7717, 0.7707, 0.4561], ["Si", 0.1312, 0.3738, 0.4124], ["Si", 0.3777, 0.1251, 0.4139], ["Si", 0.1179, 0.8795, 0.4111], ["Si", 0.3707, 0.6325, 0.4186], ["Si", 0.6192, 0.3839, 0.4154], ["Si", 0.8737, 0.1285, 0.4133], ["Si", 0.6283, 0.875, 0.4109], ["Si", 0.8736, 0.6291, 0.4093], ["Si", 0.002, 0.2501, 0.3672], ["Si", 0.2508, 0.0019, 0.3674], ["Si", 0.9998, 0.7521, 0.3644], ["Si", 0.254, 0.5043, 0.3675], ["Si", 0.5011, 0.2524, 0.3673], ["Si", 0.7524, 0.002, 0.3657], ["Si", 0.4978, 0.7485, 0.3682], ["Si", 0.7472, 0.4997, 0.3668], ["Si", 0.125, 0.125, 0.3207], ["Si", 0.375, 0.375, 0.3207], ["Si", 0.125, 0.625, 0.3207], ["Si", 0.375, 0.875, 0.3207], ["Si", 0.625, 0.125, 0.3207], ["Si", 0.875, 0.375, 0.3207], ["Si", 0.625, 0.625, 0.3207], ["Si", 0.875, 0.875, 0.3207], ["Si", 0.0, 0.0, 0.2748], ["Si", 0.25, 0.25, 0.2748], ["Si", 0.0, 0.5, 0.2748], ["Si", 0.25, 0.75, 0.2748], ["Si", 0.5, 0.0, 0.2748], ["Si", 0.75, 0.25, 0.2748], ["Si", 0.5, 0.5, 0.2748], ["Si", 0.75, 0.75, 0.2748], ["Si", 0.125, 0.375, 0.229], ["Si", 0.375, 0.125, 0.229], ["Si", 0.125, 0.875, 0.229], ["Si", 0.375, 0.625, 0.229], ["Si", 0.625, 0.375, 0.229], ["Si", 0.875, 0.125, 0.229], ["Si", 0.625, 0.875, 0.229], ["Si", 0.875, 0.625, 0.229], ["Si", 0.0, 0.25, 0.1832], ["Si", 0.25, 0.0, 0.1832], ["Si", 0.0, 0.75, 0.1832], ["Si", 0.25, 0.5, 0.1832], ["Si", 0.5, 0.25, 0.1832], ["Si", 0.75, 0.0, 0.1832], ["Si", 0.5, 0.75, 0.1832], ["Si", 0.75, 0.5, 0.1832], ["Si", 0.125, 0.125, 0.1374], ["Si", 0.375, 0.375, 0.1374], ["Si", 0.125, 0.625, 0.1374], ["Si", 0.375, 0.875, 0.1374], ["Si", 0.625, 0.125, 0.1374], ["Si", 0.875, 0.375, 0.1374], ["Si", 0.625, 0.625, 0.1374], ["Si", 0.875, 0.875, 0.1374], ["Si", 0.0005, 0.9972, 0.0917], ["Si", 0.2498, 0.2498, 0.0913], ["Si", 0.0029, 0.4972, 0.0877], ["Si", 0.2472, 0.7505, 0.0928], ["Si", 0.5083, 0.9922, 0.0925], ["Si", 0.7528, 0.2527, 0.0904], ["Si", 0.5048, 0.4939, 0.092], ["Si", 0.7456, 0.7513, 0.0905], ["Si", 0.1264, 0.3631, 0.0392], ["Si", 0.3836, 0.1206, 0.0517], ["Si", 0.1197, 0.8657, 0.0451], ["Si", 0.3763, 0.6239, 0.0516], ["Si", 0.6274, 0.3735, 0.0419], ["Si", 0.8767, 0.1234, 0.0461], ["Si", 0.6281, 0.8783, 0.0401], ["Si", 0.8712, 0.6285, 0.0444], ["Si", 0.0297, 0.1969, 0.9964], ["Si", 0.2464, 0.0072, 0.0095], ["Si", 0.9568, 0.786, 0.9992], ["Si", 0.2508, 0.5113, 0.0038], ["Si", 0.5254, 0.2128, 0.0034], ["Si", 0.754, 0.0147, 0.9951], ["Si", 0.5091, 0.7262, 0.0028], ["Si", 0.7258, 0.5284, 0.9978], ["O", 0.1161, 0.6235, 0.4705], ["O", 0.8994, 0.6296, 0.7815], ["O", 0.3759, 0.3755, 0.4766], ["Ti", 0.864, 0.1608, 0.812], ["O", 0.1687, 0.4842, 0.6438], ["O", 0.0273, 0.3081, 0.6571], ["O", 0.509, 0.3854, 0.6922], ["O", 0.5515, 0.4164, 0.7807], ["Ti", 0.8384, 0.5688, 0.7188], ["O", 0.7047, 0.7127, 0.8378], ["O", 0.7208, 0.0743, 0.8315], ["O", 0.6488, 0.5916, 0.6193], ["Ti", 0.2584, 0.8982, 0.9102], ["O", 0.9561, 0.0895, 0.8578], ["Ti", 0.253, 0.9585, 0.7245], ["O", 0.0299, 0.0284, 0.505], ["O", 0.7598, 0.5194, 0.5559], ["O", 0.9611, 0.7211, 0.9486], ["O", 0.7648, 0.3143, 0.603], ["O", 0.9755, 0.1675, 0.9457], ["O", 0.4485, 0.1112, 0.8048], ["O", 0.3662, 0.871, 0.7584], ["O", 0.8986, 0.0675, 0.5959], ["O", 0.0347, 0.5397, 0.7259], ["O", 0.4523, 0.2495, 0.9568], ["Ti", 0.3711, 0.9765, 0.8238], ["O", 0.3699, 0.8224, 0.861], ["Ti", 0.1503, 0.8263, 0.5651], ["O", 0.7406, 0.7073, 0.7203], ["O", 0.193, 0.0086, 0.7976], ["O", 0.1064, 0.8678, 0.733], ["Ti", 0.0437, 0.9186, 0.7846], ["O", 0.3781, 0.1902, 0.6517], ["O", 0.7719, 0.0344, 0.9362], ["O", 0.7115, 0.7121, 0.5016], ["O", 0.9055, 0.3138, 0.8283], ["O", 0.9517, 0.4573, 0.5913], ["Ti", 0.7911, 0.4902, 0.6225], ["Ti", 0.9711, 0.1798, 0.693], ["O", 0.9988, 0.8129, 0.5911], ["Ti", 0.2001, 0.3993, 0.8646], ["O", 0.7728, 0.2823, 0.5052], ["O", 0.3892, 0.0026, 0.586], ["Ti", 0.6446, 0.3464, 0.7383], ["O", 0.2645, 0.2807, 0.8972], ["O", 0.289, 0.9496, 0.6674], ["O", 0.6426, 0.0533, 0.5936], ["Ti", 0.5381, 0.5384, 0.6643], ["O", 0.3109, 0.9448, 0.9645], ["Ti", 0.5106, 0.469, 0.8386], ["O", 0.1561, 0.1169, 0.9929], ["O", 0.4979, 0.3262, 0.8661], ["Ti", 0.3728, 0.6168, 0.9157], ["O", 0.4222, 0.5184, 0.6208], ["Ti", 0.4193, 0.2048, 0.9001], ["O", 0.2447, 0.6378, 0.7632], ["O", 0.5438, 0.0855, 0.8972], ["Ti", 0.0935, 0.3652, 0.5959], ["Ti", 0.0823, 0.6217, 0.7815], ["O", 0.6103, 0.8407, 0.9012], ["O", 0.8853, 0.9134, 0.986], ["Ti", 0.7261, 0.5804, 0.8907], ["O", 0.8098, 0.1671, 0.6767], ["Ti", 0.1095, 0.1392, 0.5418], ["O", 0.9457, 0.4661, 0.4935], ["Ti", 0.3951, 0.2594, 0.7047], ["O", 0.1336, 0.5975, 0.9878], ["Ti", 0.2832, 0.0732, 0.6224], ["O", 0.0503, 0.2825, 0.7373], ["O", 0.2191, 0.1994, 0.5023], ["Ti", 0.3966, 0.6976, 0.7557], ["Ti", 0.9504, 0.0231, 0.9133], ["O", 0.4702, 0.6478, 0.7034], ["Ti", 0.151, 0.1807, 0.7751], ["O", 0.0937, 0.469, 0.9051], ["O", 0.2705, 0.3739, 0.7185], ["O", 0.7343, 0.2097, 0.7682], ["O", 0.8692, 0.8752, 0.778], ["O", 0.8725, 0.8734, 0.4726], ["Ti", 0.5361, 0.9454, 0.5646], ["O", 0.1975, 0.2852, 0.8141], ["O", 0.5397, 0.597, 0.8874], ["Ti", 0.27, 0.5571, 0.6029], ["O", 0.0985, 0.9374, 0.9135], ["O", 0.0061, 0.2707, 0.5485], ["Ti", 0.7795, 0.8672, 0.7238], ["O", 0.5014, 0.9595, 0.5051], ["O", 0.8868, 0.5816, 0.6601], ["O", 0.9828, 0.0916, 0.7687], ["O", 0.6264, 0.1284, 0.4686], ["O", 0.5365, 0.196, 0.7337], ["Ti", 0.8644, 0.764, 0.8345], ["Ti", 0.6305, 0.6357, 0.5468], ["O", 0.8574, 0.8823, 0.8749], ["O", 0.432, 0.7318, 0.9546], ["O", 0.0671, 0.4961, 0.8181], ["O", 0.2035, 0.457, 0.5615], ["O", 0.1874, 0.2089, 0.5961], ["Ti", 0.5416, 0.7765, 0.8498], ["O", 0.241, 0.7225, 0.5978], ["Ti", 0.6722, 0.9918, 0.8875], ["O", 0.6523, 0.9679, 0.7366], ["Ti", 0.7632, 0.1531, 0.6163], ["O", 0.5648, 0.7837, 0.5713], ["O", 0.521, 0.5469, 0.5125], ["O", 0.888, 0.6075, 0.8689], ["Ti", 0.6076, 0.0828, 0.779], ["O", 0.22, 0.7087, 0.9108], ["O", 0.5512, 0.9172, 0.8178], ["O", 0.3358, 0.5053, 0.859], ["O", 0.2704, 0.1329, 0.7318], ["Ti", 0.0834, 0.6204, 0.9306], ["O", 0.7626, 0.5041, 0.9442], ["O", 0.7091, 0.4646, 0.8486], ["Ti", 0.1197, 0.4129, 0.6996], ["O", 0.3148, 0.0417, 0.8777], ["O", 0.7966, 0.4375, 0.7618], ["Ti", 0.8731, 0.4752, 0.8177], ["O", 0.0619, 0.0574, 0.6703], ["O", 0.484, 0.6503, 0.8034], ["Ti", 0.9744, 0.9488, 0.6276], ["O", 0.866, 0.9025, 0.6723], ["O", 0.6185, 0.6304, 0.9893], ["O", 0.1466, 0.9881, 0.5865], ["O", 0.2169, 0.8058, 0.5086], ["O", 0.632, 0.1151, 0.9924], ["O", 0.7121, 0.4609, 0.6872], ["O", 0.0548, 0.7749, 0.8182], ["Ti", 0.8668, 0.3894, 0.5372], ["O", 0.3336, 0.5008, 0.956]]}, "definitions": "The barrier for holes is the channel's valence edge less the insulator's, and that for electrons is the insulator's conduction edge less the channel's. By our own rule, the glass's valence edge passes over one filled level for every 20 anions, which in oxides usually puts it 0.2 to 0.7 eV under the highest, and with nitrogen can put it further. Its conduction edge passes over up to as many empty levels that are spread over fewer than ten atoms.", "notes_on_the_results": {"why_null": "Most of this design's stacks have no gap, so charge can cross their interfaces and pin the line-up. The mean barriers are left null, as are those of each stack with no gap."}, "run_times": ["r²SCAN and HSE06 on the channel's crystal in our DFT code (8 atoms): 26 s on 16 vCPUs (Intel Xeon).", "melt, quench and vibrations of the glass with PET-MAD, 6 runs (105 atoms): 1,273 to 3,228 s each on 4 vCPUs (AMD EPYC, Intel Xeon).", "r²SCAN relaxation of the glass in our DFT code, 6 runs (105 atoms): 143 to 1,404 s each on 16 vCPUs (AMD EPYC, Intel Xeon).", "levels of the glass in our DFT code, once with HSE06 and twice with dielectric-dependent PBE0, 6 runs (105 atoms): 282 to 732 s each on 16 vCPUs (AMD EPYC).", "melt and quench of the insulator on the channel with PET-MAD, 10 runs (218 atoms): 821 to 1,758 s each on 16 vCPUs (AMD EPYC, Intel Xeon).", "r²SCAN relaxation of the stack in our DFT code, 10 runs (218 atoms): 138 to 265 s each on 16 vCPUs (AMD EPYC)."]}